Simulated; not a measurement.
{"material": "amorphous SiO₂/largely crystalline HfO₂ with an oxide layer of 50% Mo and 50% Tm", "family": "dipole layers between amorphous silica and largely crystalline hafnia", "design": {"dopant": "Mo", "codopant": "Tm", "share": 50}, "added_cations_1e14_per_cm2": {"Mo": 3.63, "Tm": 3.63}, "method": "Learned potentials made this structure. NEP89 quenched the two films, and PET-MAD relaxed them, and then, with every mass set to 25 u, melted the middle of the stack at 5000 K, held it at 3200 K for 4.5 ps, cooled it to 1400 K in 9 ps and then to 100 K, and relaxed it. r²SCAN in our DFT code at 500 eV (PAW, Γ point, dipole correction) then relaxed it for up to 12 steps, towards 0.12 eV/Å. Atoms tagged 0 stayed where the potentials put them, and those tagged 2 moved as one body. The undoped stacks' and crystalline oxides' values were calculated beforehand in our DFT code, with the same PAW files. A threshold shift is the vacuum step of a blank, which is the same stack with a layer of HfO₂, less this stack's. The learned potential is poor for open 4f shells, so it melted Lu in place of Tm, and only the DFT relaxation tells the two apart. There Tm is trivalent, with its 4f electrons held in the core, so their levels are left out of the gap.", "check_against_measurements": "This method missed its check: for six elements, differences between mean shifts were 0.32 V off, where 0.25 was allowed and predicting no change gives 0.44. That supports a large change's direction, and not its size. The other quantities are unchecked. No measured shift was compared for Mo. No measured shift was compared for Tm.", "limits": "There is no silicon channel, gate metal or fixed charge, and the layer was put at the interface by hand. The potentials have no explicit long-range electrostatics. PET-MAD's energies favour large dipoles more than r²SCAN's do, so it probably exaggerates differences between layers. The slab's free faces can set its gap. The melt's height is fixed by an assumed volume for each oxide, which the added thickness mostly repeats.", "note": "This is one small glass. Its step scatters from glass to glass by 0.6 to 1.2 V, depending on the layer, so only the mean of many is a prediction. A state's shares are as our DFT code divides it among the atoms, and another division would give other shares.", "caution": "Some of these results are doubtful; see the notes after them.", "zero_of_the_shifts": "The blank only adds HfO₂ to HfO₂, which should shift nothing, yet its vacuum step lies 0.26 ± 0.05 V from that of the stack with no layer, for an unknown cause. So the zero of these shifts is unsure by about that much, and those from the blank were mostly more negative than the measured ones. This layer's mean shift is negative from the blank and positive from the stack with no layer, so the calculation doesn't show which way it moves a threshold.", "threshold_shift_of_all_cells_V": {"mean": -0.023, "standard_error": 0.073, "cells": 126, "mean_from_the_stack_with_no_layer": 0.239}, "r2SCAN": {"vacuum_step_hafnia_less_silica_eV": -1.832, "slab_gap_eV": 2.71, "highest_filled_state_shares": {"O": 0.95, "Si": 0.03, "Hf": 0.01, "Mo": 0.0, "Tm": 0.01}, "lowest_empty_state_shares": {"O": 0.39, "Si": 0.01, "Hf": 0.02, "Mo": 0.56, "Tm": 0.01}, "threshold_shift_V": 0.805, "largest_force_left_eV_per_angstrom": 0.19, "dopants": {"Mo": {"effective_coordination_number": 4.06, "oxygen_bond_angstrom": 1.787, "share_of_its_oxygens_on_Si": 0.06, "share_of_its_oxygens_on_Hf": 0.53}, "Tm": {"effective_coordination_number": 4.89, "oxygen_bond_angstrom": 2.191, "share_of_its_oxygens_on_Si": 0.21, "share_of_its_oxygens_on_Hf": 0.53}}, "Si_O_Si_bridges": 45, "oxygens_on_one_Si": 6, "O_O_bonds": 0}, "structure_from_the_learned_potentials": {"cell_angstrom": [10.5, 10.5, 30.0], "elements": "O Si O Si O O O O O O Si O Si O O O O Si O Si O O O Si O O Si O O O O Si Si Si O O Si O Si O O O O O O O Si Si Si O Si O Si Si O Si O O O O Si O Si Si O O O O O O Si O O Hf O O O O O O O Hf O O Hf O O Hf Hf Hf Hf O O O O O Hf O O O O O Hf O Hf Hf Hf O Hf O Hf Hf O O O Hf O Hf Hf O O O O Hf O O O O O O Hf O O Hf O O Hf O O Hf Hf O O O O Mo Tm O Mo O O O O O O O Mo O Tm Mo O O O Tm Tm O O O O O", "tags": "10001100010110110101101110011001111100011100111000100111100001000000010011211212221112221112221121211221212112211211211221221222211222112112221111111111111111111111111111", "positions_angstrom": [[1.331, 2.724, 10.526], [8.499, 0.38, 6.473], [6.005, 5.307, 8.066], [9.253, 5.872, 7.008], [2.862, 4.375, 16.651], [6.946, 3.739, 10.027], [2.183, 1.842, 8.254], [8.112, 10.235, 7.917], [0.698, 2.908, 6.334], [6.266, 8.964, 9.294], [9.8, 2.844, 7.181], [10.217, 6.818, 10.966], [0.978, 1.697, 9.338], [5.594, 0.103, 7.447], [3.045, 3.575, 12.201], [6.979, 9.763, 11.709], [1.512, 9.627, 7.923], [6.564, 8.454, 10.792], [10.091, 1.973, 8.517], [9.169, 7.398, 9.88], [4.388, 4.182, 9.874], [7.318, 10.379, 5.461], [6.585, 0.996, 9.77], [4.094, 4.586, 11.442], [6.445, 1.368, 15.87], [7.854, 5.862, 6.176], [1.434, 7.113, 6.159], [4.234, 2.207, 17.349], [2.915, 8.188, 9.863], [1.994, 0.681, 5.894], [9.397, 4.352, 7.547], [2.576, 10.097, 13.308], [9.969, 10.131, 10.746], [1.764, 2.55, 12.076], [9.427, 9.003, 9.723], [5.178, 7.918, 11.398], [5.011, 2.874, 6.258], [5.503, 6.865, 5.958], [4.252, 7.87, 5.966], [7.686, 7.299, 10.652], [2.807, 8.69, 12.366], [0.797, 0.292, 10.101], [9.069, 6.907, 8.272], [4.816, 9.271, 5.25], [10.234, 9.47, 12.157], [3.418, 6.104, 11.555], [6.932, 3.609, 11.662], [2.5, 8.381, 8.314], [2.096, 2.129, 6.65], [8.59, 2.023, 6.451], [3.59, 7.724, 11.27], [5.71, 4.23, 5.677], [5.738, 3.947, 8.942], [9.54, 3.728, 13.409], [8.376, 4.055, 12.293], [7.319, 0.781, 11.21], [0.431, 3.018, 12.915], [1.685, 7.072, 7.779], [0.053, 6.23, 6.04], [9.991, 10.393, 6.167], [1.025, 9.971, 6.393], [5.586, 4.427, 12.156], [6.66, 10.376, 8.629], [6.28, 5.552, 6.465], [3.852, 8.416, 7.433], [5.303, 1.534, 5.376], [3.381, 3.003, 6.224], [5.571, 2.79, 7.803], [1.128, 8.597, 5.564], [8.914, 0.867, 10.982], [5.718, 0.02, 5.824], [2.946, 6.941, 5.473], [0.992, 6.42, 16.655], [2.726, 6.446, 17.391], [6.416, 9.213, 22.93], [2.621, 7.712, 19.019], [10.412, 8.079, 19.739], [6.413, 3.966, 22.931], [6.665, 2.587, 18.868], [8.166, 3.64, 24.742], [8.166, 8.891, 24.743], [4.664, 5.08, 23.225], [8.167, 0.022, 21.063], [2.998, 10.398, 19.204], [6.446, 1.327, 20.57], [9.914, 9.214, 22.926], [1.172, 1.198, 24.69], [8.164, 10.329, 23.217], [1.164, 9.443, 19.052], [9.768, 1.341, 20.63], [4.884, 3.577, 18.654], [9.918, 1.24, 22.736], [4.666, 1.198, 24.689], [2.912, 3.967, 22.932], [8.032, 2.516, 20.976], [8.117, 5.15, 21.058], [4.666, 10.328, 23.218], [5.55, 4.569, 16.854], [1.163, 3.638, 24.75], [9.216, 1.197, 16.854], [4.667, 7.792, 20.675], [6.415, 6.49, 22.74], [2.914, 7.744, 24.321], [9.98, 2.902, 19.477], [2.914, 2.491, 24.317], [8.257, 3.843, 19.4], [9.915, 2.494, 24.318], [1.175, 0.389, 21.026], [4.47, 0.633, 16.057], [1.16, 8.891, 24.744], [1.165, 5.078, 23.224], [9.798, 6.398, 20.512], [6.508, 8.803, 14.976], [2.917, 1.244, 22.729], [8.543, 8.775, 17.076], [3.105, 6.366, 20.607], [4.66, 3.638, 24.745], [6.352, 6.562, 20.596], [4.735, 9.258, 19.19], [9.918, 3.963, 22.931], [8.158, 1.201, 24.687], [1.197, 5.643, 21.002], [1.171, 6.45, 24.693], [1.163, 10.33, 23.216], [9.246, 7.579, 14.432], [2.919, 6.494, 22.737], [2.913, 9.218, 22.935], [9.914, 6.49, 22.74], [8.166, 6.45, 24.695], [6.421, 10.313, 19.177], [3.037, 1.3, 20.607], [6.413, 1.24, 22.731], [4.666, 8.888, 24.743], [6.416, 7.742, 24.322], [4.66, 0.062, 21.066], [1.13, 9.319, 17.166], [9.915, 7.746, 24.319], [6.407, 5.204, 18.995], [4.717, 5.264, 21.159], [6.413, 2.493, 24.315], [8.167, 5.08, 23.222], [4.665, 6.447, 24.699], [8.033, 7.632, 20.618], [3.512, 5.274, 18.896], [7.507, 6.427, 16.315], [8.071, 2.139, 15.99], [0.208, 7.686, 12.848], [2.147, 1.416, 16.127], [8.18, 8.763, 15.316], [4.523, 6.944, 16.522], [0.44, 3.46, 16.929], [6.782, 2.025, 12.094], [8.777, 2.554, 14.371], [2.262, 2.616, 19.008], [9.862, 4.94, 14.375], [4.638, 2.541, 20.409], [6.038, 6.232, 17.236], [1.348, 9.517, 14.19], [0.43, 0.044, 15.743], [2.06, 2.903, 17.217], [3.82, 10.498, 14.274], [6.13, 7.618, 18.604], [9.348, 5.521, 18.74], [9.694, 5.458, 16.444], [8.315, 9.183, 19.216], [9.963, 0.081, 19.078], [4.52, 9.645, 17.204], [8.886, 10.304, 14.793], [2.181, 1.019, 12.524], [8.147, 3.666, 16.888]]}, "structure_after_r2SCAN": {"cell_angstrom": [10.5, 10.5, 30.0], "elements": "O Si O Si O O O O O O Si O Si O O O O Si O Si O O O Si O O Si O O O O Si Si Si O O Si O Si O O O O O O O Si Si Si O Si O Si Si O Si O O O O Si O Si Si O O O O O O Si O O Hf O O O O O O O Hf O O Hf O O Hf Hf Hf Hf O O O O O Hf O O O O O Hf O Hf Hf Hf O Hf O Hf Hf O O O Hf O Hf Hf O O O O Hf O O O O O O Hf O O Hf O O Hf O O Hf Hf O O O O Mo Tm O Mo O O O O O O O Mo O Tm Mo O O O Tm Tm O O O O O", "tags": "10001100010110110101101110011001111100011100111000100111100001000000010011211212221112221112221121211221212112211211211221221222211222112112221111111111111111111111111111", "positions_angstrom": [[1.322, 2.778, 10.481], [8.499, 0.38, 6.473], [6.005, 5.307, 8.066], [9.253, 5.872, 7.008], [2.732, 4.803, 16.217], [6.961, 3.702, 9.965], [2.183, 1.842, 8.254], [8.112, 10.235, 7.917], [0.698, 2.908, 6.334], [6.279, 8.96, 9.286], [9.8, 2.844, 7.181], [10.251, 6.744, 10.936], [0.978, 1.7, 9.329], [5.594, 0.103, 7.447], [3.086, 3.572, 12.185], [7.013, 9.743, 11.691], [1.512, 9.627, 7.923], [6.618, 8.438, 10.768], [10.091, 1.973, 8.517], [9.222, 7.38, 9.865], [4.398, 4.193, 9.873], [7.318, 10.379, 5.461], [6.646, 0.984, 9.786], [4.132, 4.595, 11.438], [6.352, 1.794, 15.55], [7.854, 5.862, 6.176], [1.434, 7.113, 6.159], [4.074, 2.656, 16.963], [2.954, 8.141, 9.84], [1.994, 0.681, 5.894], [9.397, 4.352, 7.547], [2.702, 10.148, 13.164], [10.067, 10.071, 10.781], [1.773, 2.605, 12.014], [9.519, 8.978, 9.726], [5.264, 7.805, 11.341], [5.011, 2.874, 6.258], [5.503, 6.865, 5.958], [4.252, 7.87, 5.966], [7.751, 7.3, 10.639], [3.012, 8.793, 12.253], [0.851, 0.303, 10.112], [9.069, 6.907, 8.272], [4.816, 9.271, 5.25], [10.389, 9.35, 12.157], [3.445, 6.103, 11.576], [6.975, 3.612, 11.583], [2.5, 8.381, 8.314], [2.096, 2.129, 6.65], [8.59, 2.023, 6.451], [3.674, 7.709, 11.224], [5.71, 4.23, 5.677], [5.738, 3.947, 8.942], [9.608, 3.991, 13.14], [8.436, 4.184, 12.032], [7.395, 0.759, 11.215], [0.46, 3.118, 12.867], [1.685, 7.072, 7.779], [0.053, 6.23, 6.04], [9.991, 10.393, 6.167], [1.025, 9.971, 6.393], [5.633, 4.408, 12.128], [6.66, 10.376, 8.629], [6.28, 5.552, 6.465], [3.852, 8.416, 7.433], [5.303, 1.534, 5.376], [3.381, 3.003, 6.224], [5.571, 2.79, 7.803], [1.128, 8.597, 5.564], [8.997, 0.792, 11.044], [5.718, 0.02, 5.824], [2.946, 6.941, 5.473], [0.886, 6.853, 16.08], [2.583, 6.874, 16.913], [6.19, 9.7, 22.504], [2.378, 8.158, 18.522], [10.175, 8.554, 19.266], [6.188, 4.453, 22.505], [6.471, 3.042, 18.442], [7.94, 4.127, 24.316], [7.94, 9.379, 24.316], [4.438, 5.568, 22.798], [7.933, 0.515, 20.662], [2.759, 10.836, 18.776], [6.22, 1.808, 20.148], [9.689, 9.701, 22.5], [0.946, 1.685, 24.263], [7.938, 10.816, 22.79], [0.9, 9.941, 18.561], [9.553, 1.838, 20.225], [4.704, 4.041, 18.233], [9.692, 1.727, 22.309], [4.44, 1.685, 24.263], [2.686, 4.454, 22.506], [7.812, 3.002, 20.539], [7.92, 5.629, 20.625], [4.44, 10.815, 22.791], [5.417, 4.993, 16.447], [0.937, 4.125, 24.323], [9.056, 1.518, 16.493], [4.418, 8.256, 20.259], [6.189, 6.978, 22.314], [2.688, 8.231, 23.895], [9.811, 3.408, 19.092], [2.688, 2.978, 23.89], [8.078, 4.321, 18.966], [9.689, 2.981, 23.891], [0.959, 0.87, 20.611], [4.37, 1.081, 15.685], [0.934, 9.378, 24.317], [0.939, 5.566, 22.798], [9.585, 6.889, 20.088], [6.453, 9.022, 14.444], [2.691, 1.731, 22.303], [8.14, 9.293, 16.728], [2.877, 6.838, 20.151], [4.435, 4.125, 24.319], [6.127, 7.026, 20.177], [4.502, 9.72, 18.785], [9.692, 4.45, 22.504], [7.932, 1.688, 24.26], [0.975, 6.127, 20.584], [0.945, 6.938, 24.267], [0.938, 10.817, 22.79], [9.231, 7.755, 14.448], [2.694, 6.981, 22.311], [2.687, 9.706, 22.508], [9.688, 6.977, 22.313], [7.941, 6.937, 24.269], [6.179, 10.78, 18.785], [2.808, 1.755, 20.166], [6.187, 1.728, 22.304], [4.44, 9.375, 24.316], [6.19, 8.229, 23.895], [4.42, 0.533, 20.646], [0.711, 9.965, 16.702], [9.689, 8.233, 23.892], [6.217, 5.658, 18.59], [4.485, 5.738, 20.729], [6.187, 2.98, 23.888], [7.941, 5.567, 22.796], [4.439, 6.934, 24.273], [7.807, 8.097, 20.236], [3.328, 5.745, 18.463], [7.341, 6.849, 15.96], [7.958, 2.576, 15.757], [0.223, 7.468, 12.881], [2.122, 1.843, 15.594], [8.063, 9.086, 14.976], [4.362, 7.373, 16.056], [0.306, 3.849, 16.388], [6.901, 2.047, 12.082], [8.786, 2.998, 14.206], [2.044, 3.029, 18.522], [9.99, 5.36, 13.856], [4.413, 3.001, 19.973], [5.849, 6.67, 16.837], [1.6, 9.524, 14.16], [0.377, 0.495, 14.996], [1.928, 3.306, 16.725], [3.988, 10.762, 13.924], [5.899, 8.049, 18.214], [9.196, 6.012, 18.304], [9.53, 5.948, 16.024], [8.085, 9.666, 18.854], [9.711, 0.572, 18.714], [4.34, 10.08, 16.807], [8.82, 10.564, 14.323], [2.04, 1.064, 12.502], [8.066, 4.125, 16.645]]}, "notes_on_the_results": {"known_limit": "Where our DFT code holds a lanthanide's 4f shell in the core, it uses pslibrary's PAW files with an added f projector. That projector was set by agreement with VASP, so a repeat in VASP isn't wholly independent. "}, "run_times": ["melt and quench of 2 cells with the learned potential PET-MAD, 64 runs (170 atoms): 2,460 to 6,256 s each on 4 vCPUs (AMD EPYC, Intel Xeon).", "r²SCAN relaxation in our DFT code, 127 runs (170 atoms): 142 to 1,276 s each on 16 vCPUs (AMD EPYC, Intel Xeon).", "HSE06 single point in our DFT code, 4 runs (170 atoms): 620 to 1,234 s each on 16 vCPUs (AMD EPYC, Intel Xeon)."]}